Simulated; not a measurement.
{"formula": "NaLi2CuBr4", "space_group": "I-42m", "property": "point defect", "of": {"defect": "Cu on Na's site"}, "method": {"name": "r²SCAN+rVV10 supercell at one k-point, searched from several starting structures in PBEsol, corrected for its size, and set against HSE06's band edges", "program": "VASP 6.6.1, with our DFT code for the band edges and the permittivity, and pydefect 0.10.1 for the correction"}, "notes": ["Charges from +2 to −2 were calculated, in a supercell of 48 atoms whose images lie 11.1 Å apart. There, at one mean-value k-point, away from Γ, VASP relaxed 15 defect structures with PBEsol, and then, with r²SCAN+rVV10, the best at each charge that the defect held. A relaxation stops, often at its first step in the second functional, once it is predicted to gain under 4 meV more in the first or 8 meV in the second, and that gain is counted. One that runs out of steps may have up to 50 meV left. The size correction (after Kumagai and Oba) uses a static permittivity of 4.7.", "An electron that might trap itself beside it wasn't sought. Only the nearest neighbours are listed, so longer bonds may be left out.", "The remaining notes are on the crystal's structure and ground state.", "r²SCAN binds monovalent Cu in halides too weakly against divalent Cu and the metal, by 0.3 to 0.5 eV for each Cu atom in our tests against measurement. So it makes the real CuCl, CuBr and CuI unstable, and halides with less Cu too stable.", "r²SCAN+rVV10 puts Cu's and Ag's filled d levels too high, so such a compound's gap is typically 1 to 2 eV too narrow, and can close."], "caution": "Some of these results are doubtful; see the notes after them.", "values": {"stable_charges": null, "transition_levels": null, "formation_energy_with_fermi_level_at_valence_band_top_eV": null, "formation_energy_with_fermi_level_in_mid_gap_eV": null}, "structure": {"cell": {"a": 6.039, "c": 11.353}, "sites": [["Na", "2a", 0, 0, 0], ["Li", "4d", 0, 0.5, 0.25], ["Cu", "2b", 0, 0, 0.5], ["Br", "8i", 0.2263, 0.2263, 0.3675]], "relaxed_in": "r²SCAN+rVV10", "starting_structure": "a calculated one from the Alexandria database"}, "ground_state": {"method": "r²SCAN+rVV10", "program": "our DFT code", "energy_above_hull_meV_per_atom": 66, "magnetic_order": "none"}, "notes_on_the_results": {"notes": ["The band edges are HSE06's, by our DFT code, 4.0 eV apart. Aligned by the mean electrostatic potential, HSE06's valence-band top lies 1.13 eV below r²SCAN+rVV10's, and its conduction-band bottom 0.26 eV above r²SCAN+rVV10's, whose gap is 2.64 eV with the supercell's settings. Unless it is said below, a deep level stays put while those edges move, so its depth changes by that edge's shift.", "The defect's levels aren't settled, since at a charge of −2 the whole cell rearranged. Started from the same rearrangement, the perfect supercell gains nothing that matters in PBEsol, so the rearrangement is the defect's own, and reaches too far for this cell.", "The study goes on without counting those runs of the defect, so none of the numbers below is settled. That leaves no calculated state at a charge of −2, though one there may be stable. It may lie far lower, so any formation energy below may be far too high, and any charge beyond those that were calculated is a guess. As the Fermi level rises through the gap, the defect's charge goes from +1 to 0. (+1/0) lies 0.40 eV above the valence-band top and 3.63 eV below the conduction-band bottom: its hole traps itself on and around one Cu (one with 4 Br neighbours). That comes from the closed shell's own orbital, counted from the band edge, which avoids the self-interaction that spreads such a carrier. This level moves with that edge, so HSE06's shift is no part of its depth. This study doesn't try the perfect crystal, which may trap a hole as deeply by itself.", "At a charge of 0, it has 4 Br at 2.51 Å, where Na had 4 Br at 2.78 Å. At a charge of +1 the defect has the trapped hole. 35% of its orbital is on one Cu, with 49% in all on two more Cu nearby. The first Cu's 4 bonds to Br, of 2.51 Å, shorten by between 0.02 and 0.06 Å. Farther out, one Li at 4.06 Å moves most, by 0.12 Å outwards.", "Formation energy, not settled: −0.07 eV with the Fermi level in mid-gap (−0.47 eV at the valence-band top and −0.07 eV at the conduction-band bottom), with chemical potentials, counted from the elements at 0 K, of 0.00 eV for Cu and −2.89 eV for Na, in equilibrium with elemental Cu, solid Cu₃Br₄ from OQMD and solid NaBr from the Materials Project. By these energies the crystal can't form from Br₂ at 1000 K and 1 bar (−1.08 eV for Br), so, of the growths that its competing phases allow, the one that needs the least of that gas is taken, whether or not it is the best. Where the energy is below zero, the defect would form until it had moved the Fermi level. These energies put the crystal 66 meV per atom above its competing phases of other formulas, so it is taken as level with them, which narrows the chemical potentials' range or fixes them.", "At a charge of +1 the defect can capture an electron from the conduction-band bottom, which frees 3.63 eV. Its luminescence isn't settled, since its levels aren't, so these numbers are only for information. The atoms then move, by 2.2 amu^½ Å in mass-weighted distance, and give 0.27 eV to phonons, so the emission peaks at 3.36 eV. Of that relaxation, 0.20 eV is the correction for the cell's size, mostly for the ions' polarisation beyond it. The motion and its forces are only those within the cell. They relax too little within the cell for the phonons' energy to be told from noise, but by a classical estimate the band is 0.28 eV wide at half its height at 300 K. As it came, that energy is 34 meV, for a Huang–Rhys factor of 7.8, which is only for information. The two states' parabolas cross 10.6 eV up, which is the classical barrier to capture without light. Any error in HSE06's gap passes into these energies.", "At a charge of −2 at least one starting structure didn't settle, or rearranged the whole cell, and is left out. Where Cu has a partly filled d or f shell, its levels are less sure, since r²SCAN misplaces such a shell.", "These further numbers aren't settled. A state at a charge of −2 isn't counted, since the whole cell rearranged. If it is counted, then by r²SCAN+rVV10's own states, at +2, +1, 0 and −2, without the trapped one, (0/−2) lies 0.14 eV below the conduction-band bottom."], "on_the_method": {"known_error": "This sort of defect wasn't checked systematically, but donors' levels deeper than 0.1 eV were 0.4 eV from measured ones on average, and anion vacancies' 0.6 eV; formation energies were 0.5 eV off for Schottky and Frenkel pairs, nearly all in halides, and a like calculation of neutral oxygen vacancies was 0.8 eV off."}}, "run_times": {"this_property": ["Our DFT code, r²SCAN single point, 2 runs (8 atoms): 10 s (75 k-points) and 13 s (200 k-points) on 4 vCPUs (Intel Xeon).", "Our DFT code, r²SCAN single point with band energies, 3 runs (8 atoms): from 11 s (75 k-points, bands at 3 k-points) to 16 s (75 k-points, bands at 49 k-points) on 4 vCPUs (Intel Xeon), summing to 40 s.", "Our DFT code, HSE06 single point (8 atoms, 75 k-points): 33 s on 16 vCPUs (Intel Xeon).", "Our DFT code, r²SCAN DFPT Γ-point phonons, permittivity and Born charges with their ground state (8 atoms, 75 k-points, further k-points of its own for the field's response): 25 s on 16 vCPUs (Intel Xeon).", "pydefect, finite-size charge corrections, 22 runs: 2 to 4 s each on 4 vCPUs (Intel Xeon), summing to 49 s.", "Its runs, timed or not, include those on the perfect crystal, and any on an element, but not those behind its hull of competing phases."]}}